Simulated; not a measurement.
{"film": "amorphous InGaZnO₄ of low density (5.53 g/cm³)", "defect": "one added H", "series": "Added H atoms in amorphous InGaZnO₄ of low density (5.53 g/cm³), from site to site", "method": "Plane-wave PAW DFT in our DFT code, at the one k-point (¼, ¼, ¼) and at the film's own fixed lattice. r²SCAN found the structures, with the middle of a smooth cutoff at 330 eV in the searches and then at 540 eV. HSE06, DD-PBE0 and HISS are single points at those structures, at 510 eV. DD-PBE0 has 1/ε∞ = 0.292 of exact exchange, by the film's calculated ε∞, and HISS is a double range-separated hybrid. An even number of electrons was relaxed without spin, and then tested for a lower magnetic state in r²SCAN, but in the hybrids only at saddles with a narrow gap. \"HSE06, relaxed\" is no single point, but has each structure converged again in HSE06. At each charge DFT relaxed starting structures about the site, and for a full shell that stayed there a learned potential proposed more. The lowest form at the site was taken, which needn't be the lowest in the cell. Where hops were searched, it then settled, step by step, into any lower minimum that it reaches with its electrons kept, either over less than 0.2 eV or, if that minimum is no hop away, by a way no higher than its lowest hop. Values are for the settled form unless they say otherwise. H was searched throughout one sphere, of radius 3.5 Å about an O, so its forms lie at different places. At +1 it's a hydroxyl. At −1 it was searched as H⁻ on metal, and separately as a hydroxyl beside two electrons that metals trap within 4.2 Å of the H, and a level takes the lower of those in each method unless it says otherwise. That second search mostly began by drawing two metals together as the O between them made way. It had no learned potential, hops or settling, so how fast its form arises is unknown, and charge 0 wasn't started from it. A hop moves an O or H by over 1.5 Å to another site, or changes what an H is bonded to. It keeps any trapped electrons at every minimum and saddle on its way, and in r²SCAN has a barrier back of at least 0.15 eV. Its barrier is r²SCAN's highest saddle over the start, with no zero-point energy or correction for images. Where it has several, those within 0.1 eV of that one were tested too, and some lower ones, as where its prefactor is large. Its rate adds the waiting time over any of them that lengthens the wait by a quarter or more in some method. An untested one may still be the slowest. A rate is along that one way, and counts no time in any minimum but the start. A hop's end may fall further. A single hop may be undone, so these aren't the activation energies of diffusion. Climbing-image nudged elastic bands (NEBs) ran towards the likeliest neighbouring minima. A saddle was sought at each hump, and any that converged was relaxed down both sides, until saddles, or NEBs with no hump, joined the two ends, or a few rounds had run. The lowest hops found are given, with each sort of end in turn. Rates are from harmonic transition-state theory with quantum modes and no thermal expansion, times Skodje and Truhlar's tunnelling factor for a parabolic barrier. A prefactor is one saddle's rate divided by exp(−barrier/kT), so it includes the zero-point energy, which the barrier leaves out. Every method's rate has r²SCAN's prefactor, in which any other mode within 15 cm⁻¹ of zero counts as 15. The modes are the whole cell's, at the lower cutoff. Structures and charges are r²SCAN's. In, Ga and Zn count as bonded to O within 2.65, 2.35 and 2.5 Å, and to H within 2.45, 2.2 and 2.25. A bond to O is broken or made if it passes that by 0.15 Å on both sides. Coordinates are in Å from the O, the vacant site, the H or the middle of two H.", "film's_making": "The film is modelled by 8 cubic, periodic and stoichiometric cells of 168 atoms, with no surface and no hydrogen of their own. A learned potential cooled each from a melt, at 10 K/ps from 1,900 to 700 K, in a swollen box that it then released, which left it less dense, with wider voids. r²SCAN relaxed the cells to zero pressure, though a cube keeps a shear stress of about 1 GPa, and aged them: it put a vacancy (neutral, and +2) or a proton at each O, or a hydride beside each metal atom, relaxed, undid that and relaxed again, and kept any form that was over 0.04 eV lower with no O–O or metal–metal bond. A wider search can still find lower ones. A sputtered or ALD film isn't made so, and its structure may differ.", "known_errors": "At 34 sites r²SCAN's search was repeated with twice the effort and another seed. Of their 50 lowest barriers, 37 stayed within 0.05 eV. The rest moved by a median of 24%, and three several-fold, mostly as the defect began in another form. At the full cutoff and with opposite finite differences, 12 hops' r²SCAN prefactors moved by 0.08 of a decade (root mean square; 20%), but the harmonic approximation itself wasn't tested. Converged again in cells eight times as large, in r²SCAN at the lower cutoff, 61 barriers moved by 0.10 eV (root mean square; 12% of their mean), and most where the defect rearranges the film widely. Nine more had saddles whose filled level lay over r²SCAN's conduction edge or within 0.3 eV of it, and at least four of those ionised. Even with their electrons kept at the defect, the nine fell by 25% on average (17% in HSE06 at those structures), and two by over 75%. At the same structures, 31 r²SCAN barriers differed in VASP by 0.05 eV (root mean square; 6%). Against the RPA at the same structures, 36 barriers of defects with H were on average 12% lower in r²SCAN, and 7 to 8% in HSE06 and DD-PBE0, while HISS's scattered by 12%. For 24 of bare vacancies, the root mean square difference was 5% in HSE06 and DD-PBE0, 10% in r²SCAN and 14% in HISS. ", "lab_check": "We found no measurement of single hops in a film, or of H⁻'s, so only H⁺'s long-range diffusion was tested. For H⁺ in crystalline In₂O₃, HSE06's diffusivity at 450 °C was 6 times the measured one, within our bar of 30 times, but its activation energy was 44% (0.21 eV) too high, which misses our bar of 25%. In amorphous InGaZnO₄, HSE06's diffusivity (a geometric mean of eight cells) was off from four measured ones by a factor of 12 (from the logarithms' root mean square), within the bar of 30, being about 12 times too low at 100 °C and 19 times too high at 400. Its activation energy was 54% (0.44 eV) over the slope through those four, which misses the bar of 25%, and the other methods' were 46 to 68% over. The search was widened after the first comparison, in which HSE06 had a factor of 14 and 61%. The four are from one study, by way of a later paper's figure, of films rich in H whose ratio we took to be 1:1:1, and don't lie on one line: deuterium's slope up to 200 °C is 0.89 eV, and H's from 300 °C is 1.29. In crystalline ZnO, where we set no bar as measured slopes disagree, HSE06's diffusivity at 300 °C was about 85 times two measured ones, which traps may lower. Models of films' anneals and transistors' drift that were built on like calculations have missed their tests against measurements.", "cell": {"atoms": "In24 Ga24 Zn24 O96", "side_Å": 12.94, "film's_density_g/cm³": 5.53}, "site": "cell 2, site 81, an O that was chosen at random, apart from its cell's others", "charges": [{"charge": "+1", "start": {"hydrogen_is": "a hydroxyl", "hydrogen": [{"nearest_O_Å": 0.99, "next_O_Å": 1.65, "between_those_O_Å": 2.63, "nearest_O's_metals": "In at 2.10 Å (5 O), In at 2.10 Å (6 O)", "Bader_charge_e": 0.62}]}, "search": "15 relaxations at neighbouring places, 23 NEBs and 26 saddles, after pooling with another search in this cell", "hops": [{"hop": "the proton moves to another O", "saddles_on_the_way": 2, "at_the_highest": "H turns on its O", "H_moves_Å": [4.43], "film's_change": {"furthest_move": "Ga by 1.04 Å", "move_over_0.5_Å": "1 Ga and 2 Zn", "bonds_broken": "1 Ga–O and 2 Zn–O", "bonds_made": "1 Ga–O and 3 Zn–O"}, "saddle": {"its_unstable_mode_moves_most": "H", "hydrogen": [{"nearest_O_Å": 0.967, "next_O_Å": 2.19, "between_those_O_Å": 2.85, "nearest_O's_metals": "Ga at 1.91 Å (5 O), In at 2.24 Å (6 O)", "Bader_charge_e": 0.54}], "atoms_within_3.5_Å_of_the_moving_H_xyz": "H 0.00 0.00 0.00; O -0.41 0.29 -0.83; O 0.87 -1.99 0.30; In 0.85 -1.33 -1.72; In -1.17 1.21 1.67; Ga -2.15 -0.42 -1.14; Ga 1.72 -0.95 1.62; O 2.35 0.59 0.92; O 0.22 -0.23 2.65; O -2.75 0.41 0.62; O -0.29 2.83 0.74; O 2.57 -0.18 -1.72; O -1.18 -1.99 -2.11; Ga 2.91 1.37 -0.66", "imaginary_wavenumber_cm⁻¹": 305}, "end": {"hydrogen_is": "a hydroxyl", "hydrogen": [{"nearest_O_Å": 0.975, "next_O_Å": 2.31, "between_those_O_Å": 2.81, "nearest_O's_metals": "Ga at 1.98 Å (5 O), In at 2.24 Å (6 O), In at 2.38 Å (5 O)", "Bader_charge_e": 0.61}]}, "end_over_the_start_eV": {"r²SCAN": 0.01, "HSE06": 0.01, "DD-PBE0": 0.02, "HISS": 0.06, "HSE06, relaxed": 0.0}, "barrier_eV": {"r²SCAN": 0.86, "HSE06": 0.85, "DD-PBE0": 0.86, "HISS": 0.92, "HSE06, relaxed": 0.85}, "barrier's_range_across_methods": {"eV": 0.08, "percent_of_their_mean": 9}, "zero-point_change_eV": -0.01, "rates": {"100 °C": {"prefactor_THz": 5.1, "log10_of_the_rate_per_second": {"r²SCAN": 1.1, "HSE06": 1.2, "DD-PBE0": 1.1, "HISS": 0.2, "HSE06, relaxed": 1.3}, "range_in_decades": 1.0, "H's_rate_over_D's": 1.1}, "250 °C": {"prefactor_THz": 5.6, "log10_of_the_rate_per_second": {"r²SCAN": 4.5, "HSE06": 4.6, "DD-PBE0": 4.5, "HISS": 3.9, "HSE06, relaxed": 4.6}, "range_in_decades": 0.7, "H's_rate_over_D's": 1.1}, "400 °C": {"prefactor_THz": 6.0, "log10_of_the_rate_per_second": {"r²SCAN": 6.4, "HSE06": 6.4, "DD-PBE0": 6.3, "HISS": 5.9, "HSE06, relaxed": 6.4}, "range_in_decades": 0.6, "H's_rate_over_D's": 1.1}}}, {"hop": "the proton moves to another O", "saddles_on_the_way": 1, "H_moves_Å": [2.78], "film's_change": {"furthest_move": "Zn by 1.74 Å", "move_over_0.5_Å": "5 Zn and 1 Ga", "bonds_broken": "1 Ga–O and 3 Zn–O", "bonds_made": "1 Ga–O and 5 Zn–O"}, "saddle": {"its_unstable_mode_moves_most": "H", "hydrogen": [{"nearest_O_Å": 0.981, "next_O_Å": 2.05, "between_those_O_Å": 2.83, "nearest_O's_metals": "Ga at 1.91 Å (4 O), In at 2.21 Å (5 O)", "Bader_charge_e": 0.6}], "atoms_within_3.5_Å_of_the_moving_H_xyz": "H 0.00 0.00 0.00; O 0.25 0.77 0.55; O 0.96 -1.12 -1.42; O -1.79 -1.28 0.01; Ga 2.13 0.62 0.32; In -1.00 2.27 -0.51; Zn -1.07 -1.62 1.65; O -0.64 1.36 -2.38; In -0.62 -2.41 -1.31; O 2.80 -1.09 0.61; In 0.68 -0.08 -3.15; O 0.37 -1.50 2.84; O 2.54 1.92 -0.87", "imaginary_wavenumber_cm⁻¹": 90}, "end": {"hydrogen_is": "a hydroxyl", "hydrogen": [{"nearest_O_Å": 0.991, "next_O_Å": 1.77, "between_those_O_Å": 2.74, "nearest_O's_metals": "Ga at 1.92 Å (4 O), In at 2.17 Å (5 O)", "Bader_charge_e": 0.62}]}, "end_over_the_start_eV": {"r²SCAN": 0.3, "HSE06": 0.39, "DD-PBE0": 0.41, "HISS": 0.57, "HSE06, relaxed": 0.37}, "barrier_eV": {"r²SCAN": 0.97, "HSE06": 1.03, "DD-PBE0": 1.06, "HISS": 1.19, "HSE06, relaxed": 1.03}, "barrier's_range_across_methods": {"eV": 0.21, "percent_of_their_mean": 20}, "zero-point_change_eV": -0.03, "rates": {"100 °C": {"prefactor_THz": 15.0, "log10_of_the_rate_per_second": {"r²SCAN": 0.1, "HSE06": -0.7, "DD-PBE0": -1.1, "HISS": -2.8, "HSE06, relaxed": -0.8}, "range_in_decades": 2.9, "H's_rate_over_D's": 0.9}, "250 °C": {"prefactor_THz": 15.0, "log10_of_the_rate_per_second": {"r²SCAN": 3.8, "HSE06": 3.2, "DD-PBE0": 3.0, "HISS": 1.8, "HSE06, relaxed": 3.2}, "range_in_decades": 2.1, "H's_rate_over_D's": 0.9}, "400 °C": {"prefactor_THz": 15.0, "log10_of_the_rate_per_second": {"r²SCAN": 5.9, "HSE06": 5.5, "DD-PBE0": 5.3, "HISS": 4.3, "HSE06, relaxed": 5.5}, "range_in_decades": 1.6, "H's_rate_over_D's": 1.0}}}, {"hop": "the proton moves to another O", "saddles_on_the_way": 1, "H_moves_Å": [2.26], "film's_change": {"furthest_move": "Zn by 0.74 Å", "move_over_0.5_Å": "1 Zn and 1 O", "bonds_broken": "2 Zn–O", "bonds_made": "2 Zn–O"}, "saddle": {"its_unstable_mode_moves_most": "H", "hydrogen": [{"nearest_O_Å": 1.225, "next_O_Å": 1.27, "between_those_O_Å": 2.5, "nearest_O's_metals": "Ga at 1.84 Å (4 O), Ga at 1.96 Å (5 O)", "Bader_charge_e": 0.6}], "atoms_within_3.5_Å_of_the_moving_H_xyz": "H 0.00 0.00 0.00; O 0.43 1.10 0.31; O -0.47 -1.16 -0.25; Ga 0.46 0.50 2.05; In -1.01 -0.21 -2.06; O 0.72 0.91 -2.22; O -2.25 1.10 -0.97; O 1.22 -1.20 2.10; Ga 1.12 2.34 -1.04; O -1.35 0.73 2.49; In -2.09 -2.49 0.12; In -2.51 1.96 0.97; In 2.23 -2.41 0.65", "imaginary_wavenumber_cm⁻¹": 1162}, "end": {"hydrogen_is": "a hydroxyl", "hydrogen": [{"nearest_O_Å": 0.972, "next_O_Å": 1.97, "between_those_O_Å": 2.48, "nearest_O's_metals": "Ga at 1.89 Å (4 O), Ga at 2.02 Å (5 O)", "Bader_charge_e": 0.6}]}, "end_over_the_start_eV": {"r²SCAN": 0.57, "HSE06": 0.6, "DD-PBE0": 0.62, "HISS": 0.72, "HSE06, relaxed": 0.59}, "barrier_eV": {"r²SCAN": 1.0, "HSE06": 1.1, "DD-PBE0": 1.15, "HISS": 1.28, "HSE06, relaxed": 1.1}, "barrier's_range_across_methods": {"eV": 0.28, "percent_of_their_mean": 25}, "zero-point_change_eV": -0.13, "rates": {"100 °C": {"prefactor_THz": 710.0, "log10_of_the_rate_per_second": {"r²SCAN": 1.4, "HSE06": 0.0, "DD-PBE0": -0.7, "HISS": -2.4, "HSE06, relaxed": 0.0}, "range_in_decades": 3.8, "H's_rate_over_D's": 5.4}, "250 °C": {"prefactor_THz": 160.0, "log10_of_the_rate_per_second": {"r²SCAN": 4.6, "HSE06": 3.6, "DD-PBE0": 3.1, "HISS": 1.9, "HSE06, relaxed": 3.6}, "range_in_decades": 2.7, "H's_rate_over_D's": 3.0}, "400 °C": {"prefactor_THz": 83.0, "log10_of_the_rate_per_second": {"r²SCAN": 6.5, "HSE06": 5.7, "DD-PBE0": 5.3, "HISS": 4.3, "HSE06, relaxed": 5.7}, "range_in_decades": 2.1, "H's_rate_over_D's": 2.3}}}, {"hop": "the proton moves to another O", "saddles_on_the_way": 1, "H_moves_Å": [2.8], "film's_change": {"furthest_move": "Ga by 1.03 Å", "move_over_0.5_Å": "1 Ga and 1 Zn", "bonds_broken": "1 Ga–O and 1 Zn–O", "bonds_made": "1 Ga–O and 2 Zn–O"}, "saddle": {"its_unstable_mode_moves_most": "H", "hydrogen": [{"nearest_O_Å": 1.232, "next_O_Å": 1.24, "between_those_O_Å": 2.39, "nearest_O's_metals": "Zn at 1.94 Å (4 O), In at 2.20 Å (5 O), In at 2.22 Å (6 O)", "Bader_charge_e": 0.59}], "atoms_within_3.5_Å_of_the_moving_H_xyz": "H 0.00 0.00 0.00; O -1.00 -0.42 0.59; O 1.10 -0.21 -0.55; In -0.08 -2.05 -0.57; O 0.73 1.47 1.69; Zn -0.25 -0.21 2.37; Ga 2.22 0.87 0.69; O -0.17 2.01 -1.66; In -0.48 2.81 0.30; In 1.12 0.62 -2.57; In -3.08 0.28 0.26; Ga -1.83 1.43 -2.19; O -0.76 -0.23 -3.18; O -2.45 2.27 -0.43", "imaginary_wavenumber_cm⁻¹": 1128}, "end": {"hydrogen_is": "a hydroxyl", "hydrogen": [{"nearest_O_Å": 0.978, "next_O_Å": 2.27, "between_those_O_Å": 2.77, "nearest_O's_metals": "Zn at 2.00 Å (4 O), In at 2.24 Å (5 O), In at 2.30 Å (6 O)", "Bader_charge_e": 0.58}]}, "end_over_the_start_eV": {"r²SCAN": 0.65, "HSE06": 0.66, "DD-PBE0": 0.67, "HISS": 0.75, "HSE06, relaxed": 0.66}, "barrier_eV": {"r²SCAN": 1.08, "HSE06": 1.12, "DD-PBE0": 1.15, "HISS": 1.27, "HSE06, relaxed": 1.12}, "barrier's_range_across_methods": {"eV": 0.18, "percent_of_their_mean": 16}, "zero-point_change_eV": -0.1, "rates": {"100 °C": {"prefactor_THz": 57.0, "log10_of_the_rate_per_second": {"r²SCAN": -0.9, "HSE06": -1.4, "DD-PBE0": -1.7, "HISS": -3.3, "HSE06, relaxed": -1.4}, "range_in_decades": 2.5, "H's_rate_over_D's": 4.9}, "250 °C": {"prefactor_THz": 16.0, "log10_of_the_rate_per_second": {"r²SCAN": 2.8, "HSE06": 2.4, "DD-PBE0": 2.1, "HISS": 1.0, "HSE06, relaxed": 2.4}, "range_in_decades": 1.8, "H's_rate_over_D's": 2.8}, "400 °C": {"prefactor_THz": 8.7, "log10_of_the_rate_per_second": {"r²SCAN": 4.8, "HSE06": 4.6, "DD-PBE0": 4.3, "HISS": 3.5, "HSE06, relaxed": 4.5}, "range_in_decades": 1.4, "H's_rate_over_D's": 2.2}}}]}, {"charge": "−1", "start": {"hydrogen_is": "H on metal", "hydrogen": [{"nearest_O_Å": 2.435, "its_metals": "Zn at 1.76 Å (3 O), In at 1.94 Å (5 O)", "Bader_charge_e": -0.48}]}, "search": "22 relaxations at neighbouring places, 14 NEBs and 18 saddles", "ionising": "It can give electrons to the conduction band, as it becomes a hydroxyl. In r²SCAN the lowest such way found has its top 1.31 eV over the start. That is only an upper bound, and has no rate, since the band lies well over its true edge at this k-point.", "hops": [{"hop": "H moves among the metals", "saddles_on_the_way": 1, "H_moves_Å": [2.0], "film's_change": {"furthest_move": "Zn by 0.71 Å", "move_over_0.5_Å": "1 Zn", "bonds_broken": "1 Zn–O", "bonds_made": "1 Zn–O"}, "saddle": {"its_unstable_mode_moves_most": "H", "hydrogen": [{"nearest_O_Å": 2.283, "its_metals": "In at 2.01 Å (5 O)", "Bader_charge_e": -0.49}], "atoms_within_3.5_Å_of_the_moving_H_xyz": "H 0.00 0.00 0.00; In -1.71 0.39 -0.99; O -1.65 -1.57 -0.10; Zn 0.10 -1.91 -1.25; O 1.46 1.93 0.46; In 2.37 0.53 -0.81; O -0.38 1.95 -1.61; Zn 0.92 1.00 2.26; O 1.48 -0.77 -2.21; In -0.52 -2.08 1.77; O 1.00 -0.89 2.55; O -1.21 -0.68 -2.77; Ga 0.28 3.12 -0.32; O 0.76 -3.05 0.37; O -0.89 1.44 2.75; O 3.07 -1.20 0.08; Zn -2.14 2.08 1.48", "imaginary_wavenumber_cm⁻¹": 209}, "end": {"hydrogen_is": "H on metal", "hydrogen": [{"nearest_O_Å": 2.407, "its_metals": "Zn at 1.73 Å (4 O), In at 2.04 Å (5 O)", "Bader_charge_e": -0.47}]}, "end_over_the_start_eV": {"r²SCAN": 0.17, "HSE06": 0.22, "DD-PBE0": 0.23, "HISS": 0.26, "HSE06, relaxed": 0.22}, "barrier_eV": {"r²SCAN": 0.44, "HSE06": 0.44, "DD-PBE0": 0.44, "HISS": 0.49, "HSE06, relaxed": 0.43}, "barrier's_range_across_methods": {"eV": 0.05, "percent_of_their_mean": 12}, "zero-point_change_eV": -0.07, "rates": {"100 °C": {"prefactor_THz": 73.0, "log10_of_the_rate_per_second": {"r²SCAN": 8.0, "HSE06": 8.0, "DD-PBE0": 7.9, "HISS": 7.3, "HSE06, relaxed": 8.0}, "range_in_decades": 0.7, "H's_rate_over_D's": 1.6}, "250 °C": {"prefactor_THz": 53.0, "log10_of_the_rate_per_second": {"r²SCAN": 9.5, "HSE06": 9.5, "DD-PBE0": 9.5, "HISS": 9.0, "HSE06, relaxed": 9.6}, "range_in_decades": 0.5, "H's_rate_over_D's": 1.4}, "400 °C": {"prefactor_THz": 45.0, "log10_of_the_rate_per_second": {"r²SCAN": 10.4, "HSE06": 10.4, "DD-PBE0": 10.3, "HISS": 10.0, "HSE06, relaxed": 10.4}, "range_in_decades": 0.4, "H's_rate_over_D's": 1.3}}}, {"hop": "H moves among the metals", "saddles_on_the_way": 1, "H_moves_Å": [4.28], "film's_change": {"furthest_move": "O by 0.86 Å", "move_over_0.5_Å": "2 O and 1 In", "bonds_broken": "1 In–O and 1 Zn–O", "bonds_made": "1 In–O"}, "saddle": {"its_unstable_mode_moves_most": "H", "hydrogen": [{"nearest_O_Å": 2.491, "its_metals": "Zn at 1.76 Å (4 O), Zn at 1.85 Å (3 O)", "Bader_charge_e": -0.45}], "atoms_within_3.5_Å_of_the_moving_H_xyz": "H 0.00 0.00 0.00; Zn 0.53 1.67 0.16; Zn -0.40 -0.65 1.69; O -0.31 1.86 -1.63; O 1.34 -1.61 -1.43; In 0.73 0.23 -2.42; O -0.79 1.19 2.11; O 0.52 -2.23 1.39; O 1.88 1.19 1.55; O -1.59 -2.08 -0.74; Ga -0.04 -2.90 -1.31; In 2.36 -2.40 0.51; Ga -2.45 -1.13 -2.10; Ga 0.85 1.58 2.98", "imaginary_wavenumber_cm⁻¹": 62}, "end": {"hydrogen_is": "H on metal", "hydrogen": [{"nearest_O_Å": 2.551, "its_metals": "Zn at 1.56 Å (2 O), Zn at 1.82 Å (4 O)", "Bader_charge_e": -0.39}]}, "end_over_the_start_eV": {"r²SCAN": -0.58, "HSE06": -0.51, "DD-PBE0": -0.49, "HISS": -0.47, "HSE06, relaxed": -0.51}, "barrier_eV": {"r²SCAN": 0.54, "HSE06": 0.62, "DD-PBE0": 0.66, "HISS": 0.76, "HSE06, relaxed": 0.62}, "barrier's_range_across_methods": {"eV": 0.22, "percent_of_their_mean": 34}, "zero-point_change_eV": -0.06, "rates": {"100 °C": {"prefactor_THz": 31.0, "log10_of_the_rate_per_second": {"r²SCAN": 6.2, "HSE06": 5.1, "DD-PBE0": 4.6, "HISS": 3.3, "HSE06, relaxed": 5.2}, "range_in_decades": 2.9, "H's_rate_over_D's": 1.2}, "250 °C": {"prefactor_THz": 23.0, "log10_of_the_rate_per_second": {"r²SCAN": 8.2, "HSE06": 7.4, "DD-PBE0": 7.0, "HISS": 6.1, "HSE06, relaxed": 7.4}, "range_in_decades": 2.1, "H's_rate_over_D's": 1.1}, "400 °C": {"prefactor_THz": 20.0, "log10_of_the_rate_per_second": {"r²SCAN": 9.3, "HSE06": 8.7, "DD-PBE0": 8.4, "HISS": 7.6, "HSE06, relaxed": 8.7}, "range_in_decades": 1.6, "H's_rate_over_D's": 1.1}}}]}], "note_on_the_runs": "A run of rough relaxations has up to four, with the time of all and the steps of the longest.", "run_times": ["rough r²SCAN relaxations of a search, in our DFT code, 10 runs (169 atoms): 142 to 468 s each on 8 vCPUs (AMD EPYC).", "rough r²SCAN bands, with their saddles and descents, in our DFT code, 37 runs (169 atoms): 161 to 2,224 s each on 8 vCPUs (AMD EPYC, Intel Xeon).", "a rough r²SCAN saddle and its descents, in our DFT code (169 atoms): 435 s on 4 vCPUs (Intel Xeon).", "r²SCAN saddle search and single point, in our DFT code, 7 runs (169 atoms): 258 to 621 s each on 8 vCPUs (AMD EPYC, Intel Xeon).", "single points in HSE06, DD-PBE0, HISS, with the search for lower states, in our DFT code, 2 runs (169 atoms): 39 to 44 s each on one H100.", "HSE06 saddle search and single point, in our DFT code (169 atoms): 29 s on one H100.", "r²SCAN relaxation and single point, in our DFT code, 6 runs (169 atoms): 224 to 406 s each on 8 vCPUs (AMD EPYC).", "HSE06 relaxation and single point, in our DFT code (169 atoms): 21 s on one H100.", "the whole cell's rough r²SCAN force constants, by finite differences, in our DFT code, 7 runs (169 atoms): 166 to 228 s each on one H200.", "the whole cell's rough r²SCAN force constants, by finite differences, in our DFT code (169 atoms): 176 s on one H100.", "single points in HSE06, DD-PBE0, HISS, with the search for lower states, in our DFT code, 10 runs (169 atoms): 37 to 62 s each on one H200.", "HSE06 saddle search and single point, in our DFT code, 5 runs (169 atoms): 26 to 46 s each on one H200.", "HSE06 relaxation and single point, in our DFT code, 5 runs (169 atoms): 22 to 30 s each on one H200."]}